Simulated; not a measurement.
{"formula": "SnGeSe2", "space_group": "Pmc2_1", "property": "second-order optical susceptibility", "method": {"name": "r²SCAN perturbation theory to third order, for the electrons at low frequency with the ions held, on the structure from r²SCAN+rVV10", "program": "The DFT code, with our own scripts for the figures over directions", "known_error": "In our tests on CdTe, ZnGeP₂, GaAs and ZnO, whose gaps in r²SCAN are under 1.5 eV, the largest entries were 1.2, 1.2, 1.35 and 3.2 times those measured with infrared light (ZnO's by Zu et al., arXiv:2304.14532), and a smaller entry was far rougher."}, "notes": ["The response has local fields but no excitons, and keeps r²SCAN's own gap, which is about 1.2 eV on its k-mesh, though a mesh can miss the band edges.", "d is half of χ⁽²⁾, in Voigt's notation with x, y and z along a, b and c. Symmetry, and Kleinman's at low frequency, gives the entries that aren't listed, and all change sign in the inverted crystal.", "A powder's d is Kurtz and Perry's root mean square over orientations, which ignores phase matching. The largest d is a size, without its sign.", "Where a cation has a lone pair, as Pb, Bi and Sn can, r²SCAN can greatly overstate the polar distortion, as it did in PbTiO₃ and Sn₂P₂S₆.", "The values leave out spin–orbit coupling."], "caution": "The crystal's structure or ground state is in some doubt; see the notes after the results.", "structure": {"cell": {"a": 3.951, "b": 4.58, "c": 11.187}, "sites": [["Sn", "2a", 0, 0.1354, 0], ["Ge", "2b", 0.5, 0.3762, 0.2366], ["Se", "2a", 0, 0.261, 0.7542], ["Se", "2b", 0.5, 0.2692, 0.4585]], "relaxed_in": "r²SCAN+rVV10", "starting_structure": "a calculated one from the Materials Project"}, "values": {"powder_d_pm_per_V": 29.3, "largest_d_with_pump_and_harmonic_polarised_alike_pm_per_V": 38.7, "light_polarised_for_that_d": "at θ = 54° from z and φ = 90° from x", "d_pm_per_V": {"d32": 32.7, "d31": 25.2, "d33": 4.73}, "refractive_indices_for_light_polarised": {"along a": 3.868, "along b": 3.663, "along c": 3.773}, "miller_ratio_pm_per_V": 0.013}, "ground_state": {"method": "r²SCAN+rVV10", "program": "dft", "energy_above_hull_meV_per_atom": 21, "magnetic_order": "none"}, "notes_on_the_results": {"notes": ["Miller's ratio is the powder's d over the cube of the mean linear susceptibility. The run bounds its own numerical error at 0.18 pm/V in an entry of d.", "The remaining notes are on the crystal's structure and ground state.", "At its size, the gap in r²SCAN+rVV10 is typically 20 to 40% too narrow, by our tests, and can be under half the real one."]}, "run_times": {"this_property": ["r²SCAN DFPT Raman tensors and χ⁽²⁾ with their ground state (8 atoms, 60 k-points, 840-point k-mesh for the density and further k-points of its own for the field's response): 23 min on 16 vCPUs (Intel Xeon)."]}}